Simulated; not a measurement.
{"formula": "SrHfO3", "space_group": "Pnma", "property": "a calculation that gave no result", "of": {"calculation": "a search for hops in a learned potential", "settings": {"ion": "O", "by": "interstitial"}}, "method": {"name": "a search for hops in a learned potential, for the crystal as relaxed in r²SCAN", "program": "UPET 0.3.1, and the DFT code"}, "notes": ["The remaining notes are on the crystal's structure and ground state.", "The gap in r²SCAN is typically 20 to 30% too narrow, by our tests.", "With spin–orbit coupling a gap in r²SCAN is usually too narrow, so it needn't be nearer the real one than the gap without."], "caution": "Some of these results are doubtful; see the notes after them.", "structure": {"cell": {"a": 5.798, "b": 8.164, "c": 5.768}, "sites": [["Sr", "4c", 0.0264, 0.25, 0.4943], ["Hf", "4a", 0, 0, 0], ["O", "4c", 0.4849, 0.25, 0.5694], ["O", "8d", 0.2176, 0.5365, 0.7175]], "relaxed_in": "r²SCAN", "starting_structure": "a calculated one from the Materials Project"}, "ground_state": {"method": "r²SCAN", "program": "dft", "energy_above_hull_meV_per_atom": 0, "magnetic_order": "none"}, "notes_on_the_results": {"notes": ["No barrier is given for interstitial O, since the search in the learned potential failed to reach the saddle of a hop that may decide the barrier, and a second search, in PET-OMat, gave no sound path either. So DFT had no sound path to calculate. The search ran in the learned potential PET-MAD, in a supercell of 80 atoms that repeats every 11.5 Å, with the crystal's lattice held. The interstitial and its saddles were then relaxed again in a cell of 320 atoms (16.4 Å), whose energies are given. The potential has no notion of charge. The interstitial can rest in several forms. Form A is at (0.09, 0.25, 0.02), with 2 Hf at 2.17 Å and 1 O at 1.46 Å. Form B, which is 0.05 eV higher, is at (0.18, 0.02, 0.32), with 2 Hf at 2.18 Å and 1 O at 1.46 Å. Form C, which is 0.06 eV higher, is at (0.42, 0.25, 0.45), with 2 Hf at 2.17 Å and 1 O at 1.46 Å. Form D, which is 0.06 eV higher, is at (0.24, 0.07, 0.73), with 2 Hf at 2.17 Å and 1 O at 1.46 Å. Energies are counted from the interstitial's lowest form. The interstitial's lowest hops are one from form A to form C, in which 2 atoms move together, by 0.81 and 0.80 Å, with its saddle at 0.52 eV; one from form B to form D, in which 2 atoms move together, by 0.85 and 0.84 Å, at 0.58 eV; one from form B to form B, in which 2 atoms move together, by 2.35 and 0.84 Å, at 0.67 eV in the smaller cell; one from form B to form D, in which 2 atoms move together, by 2.81 and 0.84 Å, at 0.75 eV; one from form A to form B, in which 2 atoms move together, by 2.78 and 0.81 Å, at 0.75 eV. A saddle that is given only for the smaller cell couldn't be followed into the larger. Of 40 candidate hops, 10 were followed to a saddle. As the potential relaxes them, without DFT, the hops that it followed to a saddle cross the crystal along c at 0.67 eV, which is at best an upper limit. That figure doesn't count as a value. Halfway along, and roughly relaxed by the potential in the smaller cell, 3 hops whose saddles weren't reached lie at 0.23 eV, 0.30 eV and 0.30 eV. The search broke down there, so that is no result. Their bands had their highest images at 15.30 eV, 7.82 eV and 46.36 eV when given up, which is no result either. The search was then repeated with PET-OMat as the potential. As the potential relaxes them, without DFT, the hops that it followed to a saddle cross the crystal along c at 0.44 eV, which fails a check and may be far off. That figure doesn't count as a value. Halfway along, and roughly relaxed by the potential in the smaller cell, 2 hops whose saddles weren't reached lie at 0.18 eV and 0.35 eV. The search broke down there, so that is no result. Their bands had their highest images at 7.17 eV and 15.49 eV when given up, which is no result either. Every barrier, place, length and energy here, but the perfect crystal's, comes from structures that the learned potential relaxed and DFT didn't. Fixed settings of the search for hops, unless a run says otherwise: BFGS relaxes the defect's forms to 0.015 eV/Å or for 150 steps, whichever comes first. A band starts with 5 to 9 images between its ends, and has springs of 1 eV/Å² and the improved tangent. FIRE moves it to 0.3 eV/Å or for 25 steps, and then, with its top image climbing and looser limits for the others, to 0.04 eV/Å or for 80 steps. A band that passes a resting place is split there. A top image that hasn't settled is then moved on its own, by BFGS. A hop is given up if its ends relax to other places, if over 0.12 eV/Å is left on its top image, or if an atom jumps over 2.2 Å between images. In a larger cell BFGS relaxes each form and saddle to 0.01 eV/Å or for 110 steps, with a saddle kept from moving along its band. Any band still running 120 minutes into the search is stopped, and so is any relaxation at 180 minutes. Within one search, any second potential only recalculates the energies, with no atom moved, and its figures aren't given here.", "In hindsight, the atoms don't move in step in the hop whose moves are 2.35 and 0.84 Å, though they're said to move together. At the top of its path, at least one of them has under a third of the fastest one's pace, for the length of its move."]}, "run_times": {"this_calculation": ["The learned potential PET-MAD, relaxations and nudged elastic bands for an interstitial's hops (81 atoms, at least 10 paths, minima and saddles relaxed again with 321 atoms): 2.1 h on 16 vCPUs (AMD EPYC).", "The learned potential PET-OMat, relaxations and nudged elastic bands for an interstitial's hops (81 atoms, at least 24 paths, minima and saddles relaxed again with 321 atoms): 51 min on 16 vCPUs (AMD EPYC).", "Together these used 47 vCPU-hours."]}}